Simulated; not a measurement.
{"material": "amorphous Si₀.₉Al₀.₁O₁.₉₅ on Si", "family": "amorphous oxides melted in DFT on cubic channels", "design": {"channel": "Si", "host": "Si", "guest": "Al", "share": 0.1, "nitrogen": 0}, "what": "one periodic stack of amorphous Si₀.₉Al₀.₁O₁.₉₅ and Si(001), with two interfaces", "formula": "Al4O100Si127", "method": "A stack is periodic, with two abrupt interfaces on Si(001), and has no native oxide, interlayer, hydrogen or fixed charge. The insulator has just enough extra anions to take the electrons of the faces' cut bonds. The insulator was first melted and quenched between the faces by the learned potential PET-MAD. It was melted again by Langevin dynamics in r²SCAN (420 eV, Γ point, steps of 3 fs, every mass set to 25 u), for 3.6 ps at 4500 K, and cooled over 8.1 ps. The channel was held as the potential had left it, and its outer three planes were freed below 1100 K. Then r²SCAN relaxed it for up to about eight steps at one k-point, with the channel's inner planes held, and lined up the two sides by the potentials at their atoms. The insulator's edges are medians over 6 cells of the glass alone, which PET-MAD quenched and r²SCAN relaxed. They are from PBE0 with 1/ε∞ of exact exchange, in one snapshot of PET-MAD's zero-point and 300 K vibrations. The channel's edges are HSE06's at r²SCAN's lattice, with the valence edge raised as spin–orbit coupling raises r²SCAN's. The code is our DFT code, but for the channel's lattice and spin–orbit shift and the glass's ε∞, which are VASP's.", "check_against_measurements": {"summary": "This method failed its check, on eight pairs whose measured values were already known, all by internal photoemission in one group. The insulator's conduction edge over the channel's valence edge was 0.46 eV off about its mean miss (root mean square), where 0.35 was asked. The same stacks gave about 0.6 without the DFT melt, and one value for every pair would give 0.22. The edge lay 0.4 eV too low on silicon, on average, with ZrO₂'s 0.9 eV too low, and 0.4 eV too high on Ge and GaAs. Barriers for holes weren't scored. The channel's gap, which the barrier for electrons subtracts, is unchecked, as are the density, the permittivity and the bonds.", "properties": {}}, "caveats": ["The channel's faces keep much of the shape that the potential gave them. In trials, about three quarters of silicon's bonds to the insulator outlasted the DFT melt, and a third of Ge's and GaAs's. A silica-rich glass may melt only in part, as half or more of a silica layer's bonds outlasted it too.", "A stack has a gap if r²SCAN gives it over 0.3 eV at its one k-point. The others are averaged in, and the mean is unsound if they are the majority.", "By our own rule, a cell is partly crystallised if its cations' strongest Bragg peak is over half a perfect crystal's. Glassy ones have 0.15 to 0.4 of it, and some lie between.", "The hybrid's gaps of these glasses can miss those of real films by about 2 eV either way. Silica's is 9.9 eV against a measured 8.9 (Afanas'ev and Stesmans, 2000)."], "against_photoemission": "This very pair wasn't compared. In the check's SiO₂ on Si, without the DFT melt, the insulator's conduction edge over the channel's valence edge is 0.11 eV below the median of 3 series of measurements (whose values span 0.2 eV), and the barrier for holes is 1.13 eV above the median of 5 series of measurements (whose values span 0.5 eV). This design may miss by another amount.", "this_stack": {"electron_barrier_ev": 4.125, "hole_barrier_ev": 4.076, "r2scan_gap_at_one_k_point_ev": 0.04}, "mean_of_all_stacks": {"electron_barrier_ev": 3.284, "hole_barrier_ev": 4.917, "percent_with_a_gap": 50.0}, "partly_crystallised": false, "strongest_bragg_peak_of_the_cations": 0.168, "mean_atom_of_the_channel_faces": {"bonds_to_insulator_anions": 2.0, "bonds_to_insulator_cations": 0.0, "bonds_along_the_face": 0.0, "share_with_under_four_bonds": 0.0}, "largest_force_left_ev_angstrom": 0.083, "without_the_dft_melt": {"electron_barrier_ev": 3.914, "hole_barrier_ev": 4.285}, "share_of_face_bonds_that_outlasted_the_dft_melt": 1.0, "share_of_insulator_bonds_that_outlasted_it": 0.77, "oxygen_oxygen_bonds": 0, "structure_from_learned_potential": {"lattice_angstrom": [[10.88, 0.0, 0.0], [0.0, 10.88, 0.0], [0.0, 0.0, 32.284]], "sites_fractional": [["Si", 0.0266, 0.0084, 0.4141], ["Si", 0.2282, 0.2174, 0.4203], ["Si", 0.9882, 0.4686, 0.423], ["Si", 0.2716, 0.7842, 0.4193], ["Si", 0.4842, 0.9801, 0.4214], ["Si", 0.7723, 0.2726, 0.4228], ["Si", 0.5337, 0.5265, 0.4316], ["Si", 0.734, 0.7407, 0.418], ["Si", 0.1268, 0.3676, 0.3794], ["Si", 0.3806, 0.1248, 0.3798], ["Si", 0.1375, 0.8776, 0.3719], ["Si", 0.377, 0.6207, 0.3866], ["Si", 0.6271, 0.3811, 0.3834], ["Si", 0.8724, 0.1231, 0.3807], ["Si", 0.6232, 0.8768, 0.3775], ["Si", 0.8844, 0.6244, 0.3824], ["Si", 0.9982, 0.2471, 0.3371], ["Si", 0.259, 0.0081, 0.3341], ["Si", 0.0018, 0.7481, 0.337], ["Si", 0.2522, 0.5008, 0.34], ["Si", 0.5039, 0.255, 0.3392], ["Si", 0.7494, 0.0017, 0.3371], ["Si", 0.4961, 0.7451, 0.3385], ["Si", 0.7527, 0.5033, 0.3388], ["Si", 0.125, 0.125, 0.2949], ["Si", 0.375, 0.375, 0.2949], ["Si", 0.125, 0.625, 0.2949], ["Si", 0.375, 0.875, 0.2949], ["Si", 0.625, 0.125, 0.2949], ["Si", 0.875, 0.375, 0.2949], ["Si", 0.625, 0.625, 0.2949], ["Si", 0.875, 0.875, 0.2949], ["Si", 0.0, 0.0, 0.2527], ["Si", 0.25, 0.25, 0.2527], ["Si", 0.0, 0.5, 0.2527], ["Si", 0.25, 0.75, 0.2527], ["Si", 0.5, 0.0, 0.2527], ["Si", 0.75, 0.25, 0.2527], ["Si", 0.5, 0.5, 0.2527], ["Si", 0.75, 0.75, 0.2527], ["Si", 0.125, 0.375, 0.2106], ["Si", 0.375, 0.125, 0.2106], ["Si", 0.125, 0.875, 0.2106], ["Si", 0.375, 0.625, 0.2106], ["Si", 0.625, 0.375, 0.2106], ["Si", 0.875, 0.125, 0.2106], ["Si", 0.625, 0.875, 0.2106], ["Si", 0.875, 0.625, 0.2106], ["Si", 0.0, 0.25, 0.1685], ["Si", 0.25, 0.0, 0.1685], ["Si", 0.0, 0.75, 0.1685], ["Si", 0.25, 0.5, 0.1685], ["Si", 0.5, 0.25, 0.1685], ["Si", 0.75, 0.0, 0.1685], ["Si", 0.5, 0.75, 0.1685], ["Si", 0.75, 0.5, 0.1685], ["Si", 0.125, 0.125, 0.1264], ["Si", 0.375, 0.375, 0.1264], ["Si", 0.125, 0.625, 0.1264], ["Si", 0.375, 0.875, 0.1264], ["Si", 0.625, 0.125, 0.1264], ["Si", 0.875, 0.375, 0.1264], ["Si", 0.625, 0.625, 0.1264], ["Si", 0.875, 0.875, 0.1264], ["Si", 0.9971, 0.0052, 0.0844], ["Si", 0.2497, 0.2543, 0.0843], ["Si", 0.9917, 0.5025, 0.0866], ["Si", 0.2503, 0.7549, 0.0834], ["Si", 0.5058, 0.9956, 0.0855], ["Si", 0.7531, 0.2482, 0.0802], ["Si", 0.492, 0.5019, 0.0836], ["Si", 0.7535, 0.744, 0.0867], ["Si", 0.1125, 0.3826, 0.0453], ["Si", 0.3864, 0.1276, 0.046], ["Si", 0.1282, 0.89, 0.0427], ["Si", 0.3626, 0.6231, 0.0394], ["Si", 0.6184, 0.3789, 0.0418], ["Si", 0.8826, 0.1174, 0.0348], ["Si", 0.6362, 0.8695, 0.0456], ["Si", 0.8676, 0.6174, 0.0424], ["Si", 0.0229, 0.2483, 0.9963], ["Si", 0.2379, 0.0454, 0.0032], ["Si", 0.0048, 0.7461, 0.0088], ["Si", 0.1961, 0.5289, 1.0], ["Si", 0.5079, 0.2423, 0.0002], ["Si", 0.7945, 0.9398, 0.0004], ["Si", 0.5144, 0.7383, 0.0058], ["Si", 0.7097, 0.5252, 0.9986], ["O", 0.6069, 0.4553, 0.7967], ["O", 0.4518, 0.3883, 0.5458], ["O", 0.92, 0.573, 0.7465], ["O", 0.7686, 0.8039, 0.4623], ["O", 0.3291, 0.5751, 0.6001], ["O", 0.3792, 0.8797, 0.4358], ["Si", 0.1599, 0.8738, 0.6187], ["Si", 0.4235, 0.8787, 0.6529], ["Si", 0.0707, 0.2329, 0.7444], ["O", 0.4561, 0.811, 0.9671], ["O", 0.0549, 0.835, 0.6505], ["O", 0.4745, 0.234, 0.606], ["O", 0.9434, 0.4457, 0.5289], ["Si", 0.7946, 0.8915, 0.7174], ["O", 0.9761, 0.683, 0.845], ["O", 0.0989, 0.8456, 0.881], ["O", 0.7034, 0.2229, 0.4643], ["Si", 0.2356, 0.8801, 0.8637], ["O", 0.6009, 0.4638, 0.8807], ["Al", 0.9391, 0.2422, 0.657], ["O", 0.2308, 0.0245, 0.8569], ["O", 0.8816, 0.9832, 0.7431], ["Si", 0.0188, 0.9732, 0.7636], ["O", 0.4673, 0.7679, 0.6223], ["O", 0.3378, 0.8439, 0.8988], ["Si", 0.571, 0.1103, 0.7917], ["O", 0.4606, 0.6182, 0.711], ["O", 0.8092, 0.5781, 0.8883], ["Si", 0.8254, 0.7476, 0.5043], ["O", 0.3982, 0.3063, 0.7635], ["O", 0.8698, 0.1217, 0.6354], ["O", 0.5071, 0.0214, 0.7576], ["O", 0.4656, 0.7922, 0.7781], ["O", 0.0168, 0.2068, 0.8761], ["O", 0.1187, 0.9102, 0.7342], ["O", 0.631, 0.2237, 0.7668], ["Si", 0.5293, 0.88, 0.7448], ["O", 0.9775, 0.2228, 0.7062], ["Si", 0.1952, 0.6196, 0.5835], ["O", 0.1716, 0.1865, 0.984], ["O", 0.5454, 0.5423, 0.6412], ["O", 0.7115, 0.9991, 0.5943], ["Si", 0.7319, 0.4595, 0.9036], ["O", 0.2752, 0.2444, 0.4675], ["Si", 0.9142, 0.4444, 0.7714], ["O", 0.7918, 0.8266, 0.5445], ["Si", 0.5538, 0.4857, 0.5311], ["O", 0.8793, 0.7723, 0.7095], ["O", 0.2061, 0.229, 0.724], ["O", 0.4107, 0.3926, 0.8399], ["Si", 0.3189, 0.584, 0.7237], ["O", 0.4702, 0.8618, 0.6993], ["O", 0.1565, 0.59, 0.5358], ["O", 0.5239, 0.504, 0.4816], ["O", 0.9971, 0.9246, 0.4547], ["O", 0.774, 0.612, 0.5121], ["Si", 0.0789, 0.0157, 0.5488], ["O", 0.6389, 0.1515, 0.6572], ["O", 0.3246, 0.1869, 0.545], ["Si", 0.6336, 0.0671, 0.937], ["Si", 0.4558, 0.2447, 0.5572], ["O", 0.8599, 0.8975, 0.8676], ["Si", 0.9299, 0.5512, 0.8598], ["O", 0.6113, 0.1728, 0.9721], ["O", 0.1207, 0.1161, 0.429], ["O", 0.4002, 0.2932, 0.9695], ["Si", 0.9606, 0.3209, 0.9007], ["O", 0.2172, 0.435, 0.9603], ["O", 0.6335, 0.6357, 0.4289], ["Si", 0.5745, 0.5443, 0.6911], ["Si", 0.0743, 0.827, 0.4829], ["O", 0.704, 0.6106, 0.7017], ["Si", 0.9534, 0.5127, 0.6233], ["Si", 0.5238, 0.4866, 0.8376], ["Si", 0.3706, 0.2751, 0.812], ["O", 0.069, 0.5053, 0.4638], ["O", 0.2437, 0.2413, 0.9071], ["O", 0.9344, 0.0134, 0.558], ["Al", 0.1721, 0.172, 0.863], ["O", 0.1077, 0.137, 0.5222], ["O", 0.5856, 0.4111, 0.7142], ["Si", 0.2183, 0.2319, 0.514], ["O", 0.1282, 0.9017, 0.5215], ["Si", 0.3975, 0.9126, 0.9368], ["Si", 0.7417, 0.0539, 0.6403], ["Si", 0.3334, 0.3016, 0.7185], ["Si", 0.8146, 0.5047, 0.5441], ["Si", 0.7933, 0.9724, 0.5536], ["O", 0.7088, 0.1066, 0.8974], ["O", 0.728, 0.463, 0.954], ["O", 0.0535, 0.115, 0.7747], ["O", 0.6751, 0.8519, 0.7439], ["Si", 0.3788, 0.7013, 0.8043], ["O", 0.1835, 0.7556, 0.4592], ["O", 0.9807, 0.3016, 0.952], ["O", 0.918, 0.5722, 0.6667], ["O", 0.7163, 0.9613, 0.9588], ["O", 0.0162, 0.4573, 0.8876], ["O", 0.1006, 0.6429, 0.9871], ["O", 0.7461, 0.9439, 0.6736], ["O", 0.0368, 0.3614, 0.7676], ["O", 0.289, 0.9856, 0.9614], ["Al", 0.1479, 0.8116, 0.6947], ["O", 0.271, 0.88, 0.6553], ["O", 0.5365, 0.606, 0.5613], ["O", 0.198, 0.7674, 0.5869], ["O", 0.314, 0.6004, 0.774], ["O", 0.2302, 0.2486, 0.8205], ["O", 0.6892, 0.4236, 0.5411], ["O", 0.2757, 0.7863, 0.8266], ["O", 0.4542, 0.016, 0.6376], ["O", 0.1655, 0.3645, 0.525], ["O", 0.7395, 0.0362, 0.5125], ["O", 0.8791, 0.3714, 0.437], ["O", 0.6767, 0.0349, 0.8154], ["Si", 0.4699, 0.6235, 0.6067], ["O", 0.7958, 0.3765, 0.7524], ["O", 0.5444, 0.0393, 0.463], ["Si", 0.6486, 0.3671, 0.758], ["O", 0.4682, 0.6254, 0.8363], ["O", 0.2194, 0.6737, 0.7035], ["Si", 0.2632, 0.2952, 0.9508], ["O", 0.9723, 0.7303, 0.4987], ["O", 0.5602, 0.1784, 0.53], ["O", 0.5014, 0.011, 0.9244], ["O", 0.6146, 0.6376, 0.9897], ["O", 0.8457, 0.5519, 0.5904], ["O", 0.301, 0.4434, 0.7069], ["Si", 0.6351, 0.1197, 0.4922], ["Al", 0.7616, 0.0154, 0.8583], ["O", 0.1473, 0.0019, 0.5935], ["O", 0.9036, 0.841, 0.9865], ["O", 0.9589, 0.3666, 0.6274], ["O", 0.4144, 0.2251, 0.6845], ["Si", 0.4922, 0.1579, 0.6482], ["O", 0.8123, 0.3364, 0.8943], ["O", 0.0892, 0.56, 0.6115], ["Si", 0.8514, 0.6283, 0.7062], ["Si", 0.0812, 0.4799, 0.5132], ["Si", 0.9822, 0.8314, 0.8501], ["O", 0.8912, 0.473, 0.8195], ["O", 0.0113, 0.8953, 0.8061], ["O", 0.4667, 0.1633, 0.8229]]}, "structure_after_r2scan_melt": {"lattice_angstrom": [[10.88, 0.0, 0.0], [0.0, 10.88, 0.0], [0.0, 0.0, 32.284]], "sites_fractional": [["Si", 0.0153, 0.0128, 0.4139], ["Si", 0.2201, 0.2158, 0.4206], ["Si", 0.977, 0.4752, 0.4189], ["Si", 0.2598, 0.7906, 0.4189], ["Si", 0.4735, 0.9871, 0.4235], ["Si", 0.7593, 0.2769, 0.4191], ["Si", 0.4995, 0.5259, 0.4247], ["Si", 0.7174, 0.7231, 0.4255], ["Si", 0.1239, 0.3708, 0.3796], ["Si", 0.3704, 0.1248, 0.3788], ["Si", 0.1268, 0.8815, 0.3712], ["Si", 0.3638, 0.632, 0.3812], ["Si", 0.6109, 0.3855, 0.3808], ["Si", 0.8635, 0.1236, 0.3797], ["Si", 0.6205, 0.8736, 0.3839], ["Si", 0.8711, 0.6268, 0.3818], ["Si", 0.9978, 0.2476, 0.3374], ["Si", 0.2553, 0.004, 0.3341], ["Si", 0.9957, 0.7488, 0.336], ["Si", 0.2474, 0.5005, 0.3388], ["Si", 0.498, 0.2503, 0.3375], ["Si", 0.7441, 0.9934, 0.3389], ["Si", 0.5001, 0.7502, 0.3379], ["Si", 0.7483, 0.5004, 0.3386], ["Si", 0.125, 0.125, 0.2949], ["Si", 0.375, 0.375, 0.2949], ["Si", 0.125, 0.625, 0.2949], ["Si", 0.375, 0.875, 0.2949], ["Si", 0.625, 0.125, 0.2949], ["Si", 0.875, 0.375, 0.2949], ["Si", 0.625, 0.625, 0.2949], ["Si", 0.875, 0.875, 0.2949], ["Si", 0.0, 0.0, 0.2527], ["Si", 0.25, 0.25, 0.2527], ["Si", 0.0, 0.5, 0.2527], ["Si", 0.25, 0.75, 0.2527], ["Si", 0.5, 0.0, 0.2527], ["Si", 0.75, 0.25, 0.2527], ["Si", 0.5, 0.5, 0.2527], ["Si", 0.75, 0.75, 0.2527], ["Si", 0.125, 0.375, 0.2106], ["Si", 0.375, 0.125, 0.2106], ["Si", 0.125, 0.875, 0.2106], ["Si", 0.375, 0.625, 0.2106], ["Si", 0.625, 0.375, 0.2106], ["Si", 0.875, 0.125, 0.2106], ["Si", 0.625, 0.875, 0.2106], ["Si", 0.875, 0.625, 0.2106], ["Si", 0.0, 0.25, 0.1685], ["Si", 0.25, 0.0, 0.1685], ["Si", 0.0, 0.75, 0.1685], ["Si", 0.25, 0.5, 0.1685], ["Si", 0.5, 0.25, 0.1685], ["Si", 0.75, 0.0, 0.1685], ["Si", 0.5, 0.75, 0.1685], ["Si", 0.75, 0.5, 0.1685], ["Si", 0.125, 0.125, 0.1264], ["Si", 0.375, 0.375, 0.1264], ["Si", 0.125, 0.625, 0.1264], ["Si", 0.375, 0.875, 0.1264], ["Si", 0.625, 0.125, 0.1264], ["Si", 0.875, 0.375, 0.1264], ["Si", 0.625, 0.625, 0.1264], ["Si", 0.875, 0.875, 0.1264], ["Si", 0.0027, 0.9975, 0.0855], ["Si", 0.2464, 0.2584, 0.0833], ["Si", 0.9966, 0.4923, 0.0834], ["Si", 0.2583, 0.7479, 0.0839], ["Si", 0.5012, 0.0035, 0.0825], ["Si", 0.754, 0.2449, 0.0804], ["Si", 0.5024, 0.5004, 0.0819], ["Si", 0.7454, 0.7497, 0.0857], ["Si", 0.1139, 0.3758, 0.0374], ["Si", 0.3865, 0.1488, 0.043], ["Si", 0.1452, 0.8876, 0.0448], ["Si", 0.3724, 0.6252, 0.0385], ["Si", 0.6319, 0.3813, 0.0386], ["Si", 0.8786, 0.1077, 0.0397], ["Si", 0.6263, 0.8703, 0.0428], ["Si", 0.8702, 0.6235, 0.0445], ["Si", 0.02, 0.2127, 0.997], ["Si", 0.253, 0.0365, 0.0012], ["Si", 0.0138, 0.7516, 0.0116], ["Si", 0.2086, 0.5409, 0.9975], ["Si", 0.5122, 0.2625, 0.9921], ["Si", 0.7949, 0.9384, 0.0016], ["Si", 0.5174, 0.7308, 0.9979], ["Si", 0.733, 0.5324, 0.992], ["O", 0.649, 0.5914, 0.8903], ["O", 0.5018, 0.4584, 0.5469], ["O", 0.9556, 0.5165, 0.7368], ["O", 0.7566, 0.7665, 0.4716], ["O", 0.2683, 0.5798, 0.6004], ["O", 0.368, 0.8853, 0.4369], ["Si", 0.136, 0.8293, 0.6096], ["Si", 0.764, 0.7385, 0.68], ["Si", 0.1915, 0.344, 0.7363], ["O", 0.4627, 0.7921, 0.956], ["O", 0.1392, 0.8341, 0.6584], ["O", 0.5115, 0.2895, 0.6066], ["O", 0.8834, 0.441, 0.5169], ["Si", 0.8664, 0.8385, 0.7582], ["O", 0.8979, 0.9726, 0.8403], ["O", 0.15, 0.9529, 0.8407], ["O", 0.6853, 0.2378, 0.461], ["Si", 0.2968, 0.9594, 0.8506], ["O", 0.4237, 0.5323, 0.8955], ["Al", 0.8054, 0.1939, 0.6327], ["O", 0.3313, 0.1012, 0.8577], ["O", 0.9946, 0.1349, 0.7715], ["Si", 0.0963, 0.1507, 0.7351], ["O", 0.6017, 0.9161, 0.6235], ["O", 0.329, 0.8806, 0.8928], ["Si", 0.8476, 0.1228, 0.7742], ["O", 0.4348, 0.8471, 0.6773], ["O", 0.8779, 0.597, 0.8737], ["Si", 0.8277, 0.7431, 0.516], ["O", 0.4694, 0.4785, 0.7511], ["O", 0.7555, 0.0768, 0.6658], ["O", 0.8157, 0.9752, 0.7697], ["O", 0.6334, 0.8894, 0.8107], ["O", 0.9705, 0.2415, 0.869], ["O", 0.1115, 0.033, 0.7071], ["O", 0.7739, 0.3806, 0.8717], ["Si", 0.7659, 0.8941, 0.8341], ["O", 0.0718, 0.2834, 0.7114], ["Si", 0.1219, 0.5682, 0.5917], ["O", 0.1426, 0.1273, 0.9887], ["O", 0.4737, 0.7198, 0.6046], ["O", 0.7874, 0.0493, 0.5931], ["Si", 0.7732, 0.5127, 0.8953], ["O", 0.2807, 0.2341, 0.4662], ["Si", 0.0102, 0.4847, 0.7815], ["O", 0.8098, 0.8667, 0.5435], ["Si", 0.3905, 0.4967, 0.5171], ["O", 0.0015, 0.8242, 0.7426], ["O", 0.2857, 0.4091, 0.7054], ["O", 0.5559, 0.483, 0.8271], ["Si", 0.3868, 0.7741, 0.7193], ["O", 0.7638, 0.7791, 0.7285], ["O", 0.0973, 0.5224, 0.5446], ["O", 0.4297, 0.4899, 0.4678], ["O", 0.9777, 0.9186, 0.4515], ["O", 0.7678, 0.6296, 0.5409], ["Si", 0.0997, 0.0313, 0.5452], ["O", 0.7135, 0.3209, 0.6396], ["O", 0.2945, 0.3846, 0.5266], ["Si", 0.6885, 0.9861, 0.9144], ["Si", 0.5619, 0.3313, 0.5616], ["O", 0.0171, 0.0108, 0.909], ["Si", 0.9449, 0.6849, 0.842], ["O", 0.6006, 0.1563, 0.9804], ["O", 0.1108, 0.1165, 0.4301], ["O", 0.4504, 0.356, 0.9574], ["Si", 0.8654, 0.2992, 0.8415], ["O", 0.258, 0.4954, 0.9528], ["O", 0.6108, 0.6204, 0.4357], ["Si", 0.527, 0.7983, 0.6423], ["Si", 0.0644, 0.834, 0.4818], ["O", 0.6242, 0.7119, 0.6657], ["Si", 0.944, 0.4117, 0.6336], ["Si", 0.5255, 0.5813, 0.8628], ["Si", 0.5026, 0.3943, 0.7913], ["O", 0.0438, 0.5163, 0.4619], ["O", 0.2979, 0.3309, 0.8941], ["O", 0.956, 0.0731, 0.5345], ["Al", 0.329, 0.2515, 0.8512], ["O", 0.1981, 0.1473, 0.5413], ["O", 0.7433, 0.4174, 0.7176], ["Si", 0.2172, 0.2663, 0.5106], ["O", 0.14, 0.9279, 0.5114], ["Si", 0.4196, 0.916, 0.9301], ["Si", 0.7395, 0.9639, 0.6348], ["Si", 0.4093, 0.4944, 0.7052], ["Si", 0.8012, 0.4873, 0.5549], ["Si", 0.8231, 0.0148, 0.5448], ["O", 0.7713, 0.1029, 0.9056], ["O", 0.7901, 0.4993, 0.9457], ["O", 0.2247, 0.2095, 0.7563], ["O", 0.7287, 0.8741, 0.8821], ["Si", 0.5007, 0.8181, 0.8052], ["O", 0.1681, 0.7554, 0.4572], ["O", 0.9562, 0.2383, 0.9543], ["O", 0.9419, 0.2666, 0.6225], ["O", 0.7224, 0.9304, 0.9591], ["O", 0.0238, 0.611, 0.8092], ["O", 0.1077, 0.6525, 0.9877], ["O", 0.8398, 0.6151, 0.677], ["O", 0.1491, 0.4342, 0.7733], ["O", 0.3338, 0.9926, 0.9621], ["Al", 0.1274, 0.8757, 0.7105], ["O", 0.2681, 0.8135, 0.5844], ["O", 0.3645, 0.6388, 0.5315], ["O", 0.059, 0.7048, 0.5964], ["O", 0.4856, 0.774, 0.7573], ["O", 0.3878, 0.3237, 0.8093], ["O", 0.7032, 0.3744, 0.559], ["O", 0.385, 0.9066, 0.8148], ["O", 0.819, 0.8455, 0.6494], ["O", 0.0815, 0.3164, 0.5015], ["O", 0.7222, 0.0678, 0.5139], ["O", 0.8686, 0.3735, 0.4298], ["O", 0.7966, 0.1882, 0.8158], ["Si", 0.3486, 0.6891, 0.5798], ["O", 0.7799, 0.1867, 0.7356], ["O", 0.5292, 0.0537, 0.4652], ["Si", 0.6746, 0.289, 0.7312], ["O", 0.4905, 0.7089, 0.8399], ["O", 0.2591, 0.8288, 0.7347], ["Si", 0.3593, 0.4273, 0.9247], ["O", 0.9742, 0.7381, 0.5057], ["O", 0.5384, 0.2203, 0.5276], ["O", 0.5378, 0.9893, 0.9131], ["O", 0.6181, 0.6281, 0.9843], ["O", 0.8691, 0.4956, 0.5984], ["O", 0.3729, 0.6365, 0.7004], ["Si", 0.6154, 0.1467, 0.4922], ["Al", 0.9261, 0.147, 0.9101], ["O", 0.0871, 0.9612, 0.5891], ["O", 0.9127, 0.8475, 0.9918], ["O", 0.5677, 0.2573, 0.6968], ["O", 0.4969, 0.4556, 0.6659], ["Si", 0.5696, 0.3303, 0.6522], ["O", 0.0142, 0.7857, 0.8697], ["O", 0.0824, 0.4665, 0.6257], ["Si", 0.868, 0.4791, 0.6974], ["Si", 0.0277, 0.4528, 0.5075], ["Si", 0.023, 0.9363, 0.8664], ["O", 0.9215, 0.3939, 0.8066], ["O", 0.8418, 0.7697, 0.81], ["O", 0.609, 0.3026, 0.7759]]}, "structure_after_r2scan": {"lattice_angstrom": [[10.88, 0.0, 0.0], [0.0, 10.88, 0.0], [0.0, 0.0, 32.284]], "sites_fractional": [["Si", 0.0165, 0.007, 0.4145], ["Si", 0.2227, 0.2091, 0.4208], ["Si", 0.976, 0.4722, 0.4201], ["Si", 0.2611, 0.7874, 0.4193], ["Si", 0.475, 0.9832, 0.4239], ["Si", 0.7595, 0.2752, 0.42], ["Si", 0.5015, 0.5237, 0.4256], ["Si", 0.7189, 0.7214, 0.4266], ["Si", 0.1241, 0.367, 0.381], ["Si", 0.3751, 0.1219, 0.379], ["Si", 0.1282, 0.8794, 0.3716], ["Si", 0.3652, 0.6297, 0.382], ["Si", 0.6132, 0.382, 0.381], ["Si", 0.8652, 0.1233, 0.3805], ["Si", 0.6213, 0.872, 0.3838], ["Si", 0.8705, 0.6259, 0.3826], ["Si", 0.9969, 0.2458, 0.3378], ["Si", 0.2552, 0.0042, 0.334], ["Si", 0.996, 0.7457, 0.3372], ["Si", 0.2473, 0.4978, 0.3389], ["Si", 0.4991, 0.2508, 0.3378], ["Si", 0.7448, 0.9952, 0.3386], ["Si", 0.4976, 0.749, 0.3389], ["Si", 0.7468, 0.5013, 0.3383], ["Si", 0.125, 0.125, 0.2949], ["Si", 0.375, 0.375, 0.2949], ["Si", 0.125, 0.625, 0.2949], ["Si", 0.375, 0.875, 0.2949], ["Si", 0.625, 0.125, 0.2949], ["Si", 0.875, 0.375, 0.2949], ["Si", 0.625, 0.625, 0.2949], ["Si", 0.875, 0.875, 0.2949], ["Si", 0.0, 0.0, 0.2527], ["Si", 0.25, 0.25, 0.2527], ["Si", 0.0, 0.5, 0.2527], ["Si", 0.25, 0.75, 0.2527], ["Si", 0.5, 0.0, 0.2527], ["Si", 0.75, 0.25, 0.2527], ["Si", 0.5, 0.5, 0.2527], ["Si", 0.75, 0.75, 0.2527], ["Si", 0.125, 0.375, 0.2106], ["Si", 0.375, 0.125, 0.2106], ["Si", 0.125, 0.875, 0.2106], ["Si", 0.375, 0.625, 0.2106], ["Si", 0.625, 0.375, 0.2106], ["Si", 0.875, 0.125, 0.2106], ["Si", 0.625, 0.875, 0.2106], ["Si", 0.875, 0.625, 0.2106], ["Si", 0.0, 0.25, 0.1685], ["Si", 0.25, 0.0, 0.1685], ["Si", 0.0, 0.75, 0.1685], ["Si", 0.25, 0.5, 0.1685], ["Si", 0.5, 0.25, 0.1685], ["Si", 0.75, 0.0, 0.1685], ["Si", 0.5, 0.75, 0.1685], ["Si", 0.75, 0.5, 0.1685], ["Si", 0.125, 0.125, 0.1264], ["Si", 0.375, 0.375, 0.1264], ["Si", 0.125, 0.625, 0.1264], ["Si", 0.375, 0.875, 0.1264], ["Si", 0.625, 0.125, 0.1264], ["Si", 0.875, 0.375, 0.1264], ["Si", 0.625, 0.625, 0.1264], ["Si", 0.875, 0.875, 0.1264], ["Si", 0.0034, 0.9988, 0.0851], ["Si", 0.2471, 0.2593, 0.083], ["Si", 0.9983, 0.4947, 0.0838], ["Si", 0.2577, 0.7487, 0.0849], ["Si", 0.5022, 0.0044, 0.0825], ["Si", 0.752, 0.2472, 0.0807], ["Si", 0.4999, 0.5, 0.0815], ["Si", 0.7487, 0.7466, 0.0856], ["Si", 0.1183, 0.3788, 0.0373], ["Si", 0.3869, 0.1481, 0.0429], ["Si", 0.1446, 0.8854, 0.0454], ["Si", 0.373, 0.6278, 0.0385], ["Si", 0.6343, 0.3838, 0.038], ["Si", 0.8781, 0.1123, 0.0398], ["Si", 0.6288, 0.871, 0.0429], ["Si", 0.8716, 0.6197, 0.0437], ["Si", 0.0222, 0.2152, 0.9981], ["Si", 0.2513, 0.0345, 0.0029], ["Si", 0.013, 0.7501, 0.0124], ["Si", 0.2088, 0.5435, 0.9972], ["Si", 0.5137, 0.2623, 0.9918], ["Si", 0.7959, 0.9402, 0.0016], ["Si", 0.5216, 0.7365, 0.998], ["Si", 0.7344, 0.5336, 0.992], ["O", 0.6536, 0.5948, 0.8889], ["O", 0.5027, 0.4556, 0.5487], ["O", 0.9502, 0.5172, 0.7378], ["O", 0.7574, 0.7658, 0.4729], ["O", 0.2685, 0.5786, 0.6012], ["O", 0.3681, 0.8823, 0.4364], ["Si", 0.1374, 0.8291, 0.6094], ["Si", 0.7632, 0.7348, 0.6808], ["Si", 0.196, 0.3433, 0.7373], ["O", 0.4663, 0.7964, 0.9557], ["O", 0.1339, 0.8312, 0.6581], ["O", 0.5142, 0.2824, 0.6071], ["O", 0.8883, 0.4293, 0.5186], ["Si", 0.8641, 0.8407, 0.7582], ["O", 0.8962, 0.9764, 0.8396], ["O", 0.1496, 0.958, 0.8413], ["O", 0.6881, 0.2308, 0.4614], ["Si", 0.2965, 0.9649, 0.8504], ["O", 0.4295, 0.5327, 0.8964], ["Al", 0.8091, 0.1906, 0.6346], ["O", 0.3302, 0.1063, 0.8555], ["O", 0.9946, 0.1304, 0.7705], ["Si", 0.0997, 0.1508, 0.7355], ["O", 0.6019, 0.915, 0.6241], ["O", 0.3305, 0.8878, 0.8925], ["Si", 0.8484, 0.1242, 0.7747], ["O", 0.4326, 0.8433, 0.6773], ["O", 0.8827, 0.5977, 0.8741], ["Si", 0.8257, 0.7396, 0.517], ["O", 0.4802, 0.4822, 0.7494], ["O", 0.7567, 0.0735, 0.6666], ["O", 0.8083, 0.976, 0.7717], ["O", 0.6298, 0.8889, 0.8102], ["O", 0.9723, 0.2427, 0.8707], ["O", 0.1161, 0.0364, 0.7068], ["O", 0.777, 0.3847, 0.8714], ["Si", 0.7645, 0.8999, 0.833], ["O", 0.0761, 0.2862, 0.7121], ["Si", 0.1211, 0.5671, 0.593], ["O", 0.1405, 0.1252, 0.9891], ["O", 0.4761, 0.7157, 0.6033], ["O", 0.7918, 0.0468, 0.5946], ["Si", 0.7762, 0.5149, 0.8956], ["O", 0.2857, 0.23, 0.4662], ["Si", 0.0146, 0.4901, 0.7815], ["O", 0.8102, 0.8599, 0.5462], ["Si", 0.3929, 0.4917, 0.5182], ["O", 0.9981, 0.8334, 0.7414], ["O", 0.2975, 0.3977, 0.7066], ["O", 0.5587, 0.4833, 0.8266], ["Si", 0.3823, 0.7697, 0.7188], ["O", 0.7629, 0.7781, 0.7291], ["O", 0.0967, 0.5213, 0.5453], ["O", 0.4337, 0.4866, 0.4692], ["O", 0.9788, 0.912, 0.4518], ["O", 0.7698, 0.6198, 0.5402], ["Si", 0.0973, 0.0266, 0.5452], ["O", 0.7161, 0.319, 0.6403], ["O", 0.2963, 0.3793, 0.5271], ["Si", 0.6866, 0.994, 0.9148], ["Si", 0.5634, 0.3265, 0.5618], ["O", 0.0118, 0.0136, 0.9089], ["Si", 0.9452, 0.689, 0.8417], ["O", 0.5993, 0.1523, 0.981], ["O", 0.114, 0.1097, 0.4314], ["O", 0.4518, 0.3555, 0.9575], ["Si", 0.8714, 0.3042, 0.842], ["O", 0.2592, 0.4986, 0.9526], ["O", 0.6148, 0.6167, 0.4361], ["Si", 0.5268, 0.7954, 0.6423], ["Si", 0.0647, 0.8269, 0.4825], ["O", 0.6248, 0.7084, 0.6661], ["Si", 0.9464, 0.4071, 0.6353], ["Si", 0.5286, 0.5816, 0.8625], ["Si", 0.5043, 0.3992, 0.79], ["O", 0.0369, 0.5215, 0.4632], ["O", 0.298, 0.3333, 0.8939], ["O", 0.9544, 0.0642, 0.5342], ["Al", 0.3265, 0.2575, 0.8492], ["O", 0.1919, 0.1429, 0.5392], ["O", 0.7416, 0.4179, 0.7176], ["Si", 0.218, 0.263, 0.51], ["O", 0.137, 0.9212, 0.5121], ["Si", 0.4195, 0.9194, 0.931], ["Si", 0.7385, 0.9615, 0.6358], ["Si", 0.4139, 0.4913, 0.7047], ["Si", 0.8034, 0.4788, 0.5557], ["Si", 0.8219, 0.0077, 0.5461], ["O", 0.765, 0.1145, 0.9064], ["O", 0.7915, 0.4997, 0.9464], ["O", 0.2241, 0.2078, 0.7586], ["O", 0.7229, 0.8858, 0.8807], ["Si", 0.4967, 0.8183, 0.805], ["O", 0.17, 0.7506, 0.4576], ["O", 0.9521, 0.2392, 0.9559], ["O", 0.9464, 0.2612, 0.6246], ["O", 0.7269, 0.9333, 0.9582], ["O", 0.0258, 0.6169, 0.8082], ["O", 0.1047, 0.6516, 0.9876], ["O", 0.8401, 0.6124, 0.6767], ["O", 0.1528, 0.4422, 0.7723], ["O", 0.3316, 0.9907, 0.9638], ["Al", 0.1251, 0.8777, 0.7094], ["O", 0.2701, 0.8127, 0.585], ["O", 0.3623, 0.6336, 0.5317], ["O", 0.0614, 0.7047, 0.595], ["O", 0.4816, 0.7723, 0.7574], ["O", 0.3846, 0.3333, 0.8081], ["O", 0.7055, 0.3668, 0.5584], ["O", 0.3817, 0.9076, 0.8142], ["O", 0.8178, 0.8434, 0.6506], ["O", 0.0839, 0.316, 0.4992], ["O", 0.7176, 0.0601, 0.5162], ["O", 0.8683, 0.3721, 0.432], ["O", 0.8012, 0.1956, 0.8157], ["Si", 0.3483, 0.6869, 0.5798], ["O", 0.7825, 0.1895, 0.7359], ["O", 0.5268, 0.0501, 0.4659], ["Si", 0.6743, 0.2896, 0.7309], ["O", 0.4924, 0.7082, 0.8396], ["O", 0.2549, 0.8226, 0.7338], ["Si", 0.3615, 0.4289, 0.9245], ["O", 0.972, 0.7335, 0.5058], ["O", 0.539, 0.2187, 0.5271], ["O", 0.536, 0.9975, 0.9144], ["O", 0.6247, 0.6337, 0.9848], ["O", 0.87, 0.4875, 0.5996], ["O", 0.3695, 0.6304, 0.7004], ["Si", 0.6154, 0.1407, 0.4929], ["Al", 0.9234, 0.15, 0.9115], ["O", 0.0897, 0.9609, 0.59], ["O", 0.9131, 0.8467, 0.992], ["O", 0.5701, 0.2506, 0.6963], ["O", 0.5009, 0.453, 0.6653], ["Si", 0.5724, 0.3269, 0.6523], ["O", 0.0115, 0.7903, 0.8692], ["O", 0.082, 0.4673, 0.6273], ["Si", 0.8667, 0.4793, 0.698], ["Si", 0.0293, 0.4516, 0.5079], ["Si", 0.0209, 0.9409, 0.8663], ["O", 0.9328, 0.3954, 0.8078], ["O", 0.8421, 0.7724, 0.8095], ["O", 0.607, 0.3012, 0.7753]]}, "definitions": "The barrier for holes is the channel's valence edge less the insulator's, and that for electrons is the insulator's conduction edge less the channel's. By our own rule, the glass's valence edge passes over one filled level for every 20 anions, which in oxides usually puts it 0.2 to 0.7 eV under the highest, and with nitrogen can put it further. Its conduction edge passes over up to as many empty levels that are spread over fewer than ten atoms.", "run_times": ["r²SCAN and HSE06 on the channel's crystal in our DFT code (8 atoms): 26 s on 16 vCPUs (Intel Xeon).", "melt, quench and vibrations of the glass with PET-MAD, 6 runs (118 atoms): 2,426 to 2,746 s each on 4 vCPUs (AMD EPYC).", "r²SCAN relaxation of the glass in our DFT code, 6 runs (118 atoms): 82 to 181 s each on 16 vCPUs (AMD EPYC, Intel Xeon).", "levels of the glass in our DFT code, once with HSE06 and twice with dielectric-dependent PBE0, 6 runs (118 atoms): 219 to 574 s each on 16 vCPUs (AMD EPYC, Intel Xeon).", "melt and quench of the insulator on the channel with PET-MAD, 4 runs (231 atoms): 1,242 to 1,548 s each on 16 vCPUs (AMD EPYC).", "r²SCAN dynamics of the stack in our DFT code, 156 runs (231 atoms): 379 to 3,353 s each on 16 vCPUs (AMD EPYC, Intel Xeon).", "r²SCAN relaxation of the stack in our DFT code, 8 runs (231 atoms): 87 to 292 s each on 16 vCPUs (AMD EPYC, Intel Xeon)."]}